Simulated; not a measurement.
{"formula": "TlYCl4", "space_group": "C2/c", "property": "effective masses", "method": {"name": "r²SCAN+rVV10 without spin–orbit coupling or phonons, as the bare bands' conductivity masses, averaged over each edge's carriers at 300 K", "program": "The DFT code and BoltzTraP2 26.3.1", "known_error": "In our tests against HSE06 with spin–orbit coupling, r²SCAN's mean masses were 8% off for the electrons of 12 semiconductors and 13% off for the holes of nine, which were mostly too light."}, "notes": ["A carrier's mass is the harmonic mean over directions.", "The distance to the next band is the least at one k-point, among the states within 0.1 eV of the edge.", "Spin–orbit coupling on its heavy atoms can change the masses markedly.", "Coordinates of k are in the reciprocal axes of the conventional cell.", "The remaining notes are on the crystal's structure and ground state.", "The gap of a halide in r²SCAN+rVV10 is typically 25 to 35% too narrow, by our tests."], "structure": {"cell": {"a": 9.326, "b": 14.205, "c": 6.659, "beta": 124.36}, "sites": [["Tl", "4e", 0, 0.1393, 0.25], ["Y", "4e", 0, 0.5877, 0.25], ["Cl", "8f", 0.1604, 0.2856, 0.6767], ["Cl", "8f", 0.2063, 0.4593, 0.2178]], "relaxed_in": "r²SCAN+rVV10", "starting_structure": "a calculated one from the Alexandria database"}, "values": {"electron_mass_mₑ": 1.5, "electron_masses_by_direction_mₑ": {"at 3° from the normal to the ab plane": 0.94, "along b": 1.6, "at 3° from a": 2.7}, "electron_density_of_states_mass_mₑ": 2.4, "effective_density_of_conduction_states_at_300_K_per_cm3": 9.1e+19, "conduction_bottom_at": "near k = (0.71, 0, −0.29)", "distance_to_the_next_conduction_band_eV": 0.06, "hole_mass_mₑ": 1.6, "hole_masses_by_direction_mₑ": {"at 3° from a": 0.66, "at 3° from the normal to the ab plane": 3.0, "along b": 44}, "hole_density_of_states_mass_mₑ": 3.7, "effective_density_of_valence_states_at_300_K_per_cm3": 1.8e+20, "valence_top_at": "near k = (0.53, 0.12, −0.48)", "distance_to_the_next_valence_band_eV": 0.22}, "ground_state": {"method": "r²SCAN+rVV10", "program": "dft", "energy_above_hull_meV_per_atom": 50, "magnetic_order": "none"}, "run_times": {"this_property": ["r²SCAN+rVV10 single point with band energies, 6 runs (12 atoms, 36 k-points): from 7 s (bands at 173 k-points) to 26 s (bands at 320 k-points) on 16 vCPUs, summing to 96 s.", "r²SCAN+rVV10 single point with band energies (12 atoms, 36 k-points, bands at 2 k-points): 16 s on 4 vCPUs (Intel Xeon).", "BoltzTraP2, band interpolation and Boltzmann transport (12 atoms, 5 bands, 711 irreducible k-points): 33 s on 4 vCPUs (AMD EPYC).", "Together these used 29 vCPU-minutes."]}}